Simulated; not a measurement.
{"material": "amorphous La₂Hf₂O₇", "defect": "interstitial Cl", "method": "These results are calculated by density functional theory, in the hybrid HSE06 unless a key names another functional. The film is modelled by 6 periodic cells, with no surface, which were chosen from 8 for a low energy and a wide gap. First the learned potential PET-MAD-S 1.6 quenched them from the melt at about 80 K/ps, with springs to keep hot anions from pairing. r²SCAN then aged each by keeping whichever of over 100 local disturbances lowered it, and r²SCAN+rVV10 relaxed it to zero stress. Plain r²SCAN then relaxed its atoms once more. Each site is a random hollow of a cell. The film only relaxes about the defect, and isn't melted or annealed with it, so an impurity that was there during growth may be bonded otherwise. The search can move the defect by a bond or more, and to another place at each charge. Our plane-wave PAW DFT code relaxed each charge at fixed volume and spin, first in r²SCAN (500 eV) from distorted starts and from the neighbouring charges' structures, and then in HSE06 (450 eV) from the best of those, and at some sites also from the bond that two holes make in the cell with nothing added, at Γ. Spin–orbit coupling and zero-point motion are left out. Charged cells have Kumagai and Oba's correction, and vertical levels that of Gake et al., both in our own code, with the film's dielectric constants from perturbation theory in r²SCAN, at Γ in one to three of its cells. A carrier that is trapped away from the defect gets a point charge of its own, even in a neutral cell. Where such a neutral has one pair and no spin, the defect's point charge is shifted by the dipole of the ions' moves. With a distant carrier the correction is rough, and can be off by more than the error stated below.", "known_error": "In our tests, mostly on vacancies, H and main-group guests in oxides and nitrides, a site's thermodynamic level in HSE06 moved by 0.05 eV in VASP at the same structures (root mean square), by 0.2 in a cell four times as large, and by 0.2 with 60% more starts, which moved a mean of six sites by 0.1. Most hardly moved, and a few by 1 eV or more. Those starts moved HSE06's vertical levels by 0.4 eV, and formation energies in both HSE06 and r²SCAN by 0.2, apart from two sites in Si₃N₄. Where we compared them, HSE06's gaps of such cells lay from about 1.5 eV under measured ones (SiO₂ and AlN) to about 1 over (Nb₂O₅), so whether a level near an edge is in a real film's gap isn't settled.", "check_against_measurements": "In HSE06, eleven vertical levels in amorphous oxides were 0.9 eV from measured absorption, photoemission and detrapping energies (root mean square), which misses our bar of 0.6, though an absorption also has the attraction that these leave out. The error in a change was 1.2 eV, against 2.1 for predicting none. HSE06's thermodynamic levels in two silicate glasses failed against redox potentials in melts: under 80% of pairs were in order, and changes were worse than predicting none. A melt compensates each charge and these cells don't, and the errors follow the defect's charge, by about 1 eV for each unit.", "definitions": "A level is the Fermi level at which two relaxed charges are equal in energy, whatever barrier lies between them. A vertical level keeps the atoms of its first charge, and has no attraction between electron and hole. Each method's edges are its own highest filled and lowest empty levels of the same cell with nothing added. They can be tail states, and they and the film's own traps can lie on the miscoordinated atoms that a fast quench leaves. U is the level at which a charge gains an electron less that at which it loses one. It is given only at sites where every carrier is on or beside the defect, so its mean needn't be the difference of the mean levels. A carrier counts as spread if under about half of it lies in a sphere of 15 atoms' volume. So small a cell can't hold a shallow, hydrogen-like state. A state with no unpaired electron is spin-restricted. Each method has its own state of each charge, which is the lowest that it found before any correction, except that one with a spread carrier has to be 0.7 eV lower to count, and one with a carrier trapped elsewhere 0.5 eV. Charges that weren't tried can be lower, as the film itself can trap further carriers. A bond is any contact within 0.45 Å of the covalent radii's sum that no third atom bridges at over 80°. But two cations, or two anions, that have two N or O neighbours in common count as bonded only if they share a filled orbital near the gap. Formation energies have the Fermi level at the method's own valence edge, and exchange atoms with Cl₂ molecules. They leave out what the glass itself gained, where undoing the defect shows a gain. An atom's spin or share is that in its Voronoi cell. Where a state lists contacts between the film's cations, two that have an N or O neighbour in common appear only if they share a filled orbital near the gap. A real bond can be missing from that list.", "charges_tried": ["+1", "0", "−1"], "site": "6 of 6", "place_angstrom": [2.4, 4.05, 11.54], "the_host_cells_atoms_by_number_of_bonds_in_r2scan": {"Hf": {"5": 4, "6": 14, "7": 2}, "La": {"6": 4, "7": 9, "8": 5, "9": 2}, "O": {"2": 1, "3": 21, "4": 42, "5": 6}}, "structure_before_relaxing_made_from_the_r2scan_host": {"lattice_angstrom": [[11.973, 0.012, -0.016], [0.012, 11.508, 0.212], [-0.016, 0.212, 11.864]], "positions_angstrom": {"Hf1": [10.9, 8.78, 0.99], "Hf2": [3.92, 0.86, 1.84], "Hf3": [9.45, 5.46, 1.8], "Hf4": [9.27, 10.2, 3.89], "Hf5": [8.65, 1.18, 5.83], "Hf6": [4.25, 6.59, 11.87], "Hf7": [7.17, 8.14, 1.82], "Hf8": [6.09, 4.37, 1.38], "Hf9": [9.15, 7.22, 5.05], "Hf10": [11.03, 8.84, 9.64], "Hf11": [0.16, 7.12, 3.67], "Hf12": [0.61, 10.91, 2.6], "Hf13": [4.72, 2.57, 11.09], "Hf14": [8.32, 10.14, 11.08], "Hf15": [2.32, 0.95, 8.49], "Hf16": [7.51, 0.7, 1.78], "Hf17": [5.43, 7.11, 8.13], "Hf18": [0.5, 5.85, 0.44], "Hf19": [10.63, 4.83, 9.7], "Hf20": [2.55, 6.43, 5.72], "La21": [7.87, 6.75, 10.68], "La22": [3.52, 3.91, 7.59], "La23": [8.17, 9.4, 7.57], "La24": [10.73, 2.1, 3.0], "La25": [4.81, 10.02, 10.86], "La26": [6.11, 0.85, 8.06], "La27": [2.03, 1.14, 5.18], "La28": [2.38, 4.13, 2.82], "La29": [5.77, 9.95, 4.69], "La30": [3.11, 8.36, 2.64], "La31": [7.88, 4.62, 7.47], "La32": [3.19, 9.53, 7.08], "La33": [0.95, 2.59, 11.42], "La34": [10.92, 1.36, 8.3], "La35": [1.48, 6.65, 9.14], "La36": [11.65, 9.63, 6.37], "La37": [8.36, 2.73, 11.12], "La38": [5.54, 2.18, 4.71], "La39": [11.76, 4.17, 5.85], "La40": [5.72, 6.07, 4.36], "O41": [1.28, 5.56, 4.44], "O42": [7.33, 2.75, 6.08], "O43": [3.36, 7.13, 7.6], "O44": [3.71, 10.76, 5.29], "O45": [0.57, 4.78, 10.4], "O46": [0.65, 4.05, 1.26], "O47": [6.18, 4.0, 3.33], "O48": [9.81, 8.0, 6.74], "O49": [10.39, 4.13, 7.82], "O50": [10.37, 5.54, 11.78], "O51": [1.6, 6.52, 2.13], "O52": [5.59, 8.24, 2.98], "O53": [10.62, 2.73, 10.26], "O54": [3.95, 7.62, 4.88], "O55": [0.37, 1.1, 1.44], "O56": [0.27, 11.3, 4.45], "O57": [4.21, 1.91, 6.73], "O58": [7.97, 4.56, 0.73], "O59": [7.68, 6.02, 5.65], "O60": [5.67, 0.47, 2.84], "O61": [3.89, 11.07, 8.88], "O62": [7.95, 8.91, 4.85], "O63": [5.5, 5.18, 7.59], "O64": [4.57, 0.56, 11.78], "O65": [6.98, 10.54, 9.57], "O66": [6.76, 0.09, 5.89], "O67": [8.96, 8.67, 9.75], "O68": [10.04, 4.19, 3.05], "O69": [8.24, 6.74, 2.93], "O70": [0.88, 0.83, 9.75], "O71": [9.0, 8.17, 0.66], "O72": [8.63, 1.03, 7.84], "O73": [10.56, 8.61, 4.11], "O74": [3.9, 8.3, 0.52], "O75": [3.51, 2.04, 3.46], "O76": [5.0, 4.6, 11.41], "O77": [1.57, 5.28, 7.17], "O78": [6.25, 2.41, 9.78], "O79": [0.03, 8.04, 11.41], "O80": [7.87, 0.39, 11.73], "O81": [1.45, 2.37, 7.29], "O82": [3.27, 2.47, 9.64], "O83": [7.38, 6.99, 8.41], "O84": [0.79, 8.71, 8.48], "O85": [0.81, 2.84, 4.17], "O86": [2.38, 6.3, 11.37], "O87": [0.66, 8.92, 2.25], "O88": [4.34, 5.53, 1.93], "O89": [7.73, 10.12, 2.48], "O90": [8.55, 4.74, 9.77], "O91": [3.21, 2.45, 0.76], "O92": [10.98, 6.78, 9.23], "O93": [10.46, 10.18, 11.24], "O94": [8.55, 0.73, 3.67], "O95": [9.59, 10.79, 5.82], "O96": [1.53, 11.2, 7.26], "O97": [5.04, 7.38, 10.07], "O98": [10.53, 10.5, 2.21], "O99": [6.37, 6.52, 0.77], "O100": [2.69, 10.86, 2.4], "O101": [8.95, 1.99, 1.43], "O102": [11.03, 6.82, 1.89], "O103": [10.78, 6.1, 4.76], "O104": [10.59, 10.38, 8.38], "O105": [6.18, 2.34, 0.9], "O106": [5.63, 8.85, 7.11], "O107": [10.41, 2.08, 5.74], "O108": [6.72, 9.26, 11.9], "O109": [1.3, 8.08, 5.16], "O110": [3.8, 4.85, 5.26], "Cl111": [2.4, 4.05, 11.54]}}, "gap_in_hse06_ev": 5.37, "gap_in_r2scan_ev": 4.3, "levels": [{"charges": "+1/0", "above_valence_edge_in_hse06_ev": 2.22, "below_conduction_edge_in_hse06_ev": 3.15, "above_valence_edge_in_r2scan_ev": 1.45, "notes_on_hse06": ["Here a carrier lies mainly on the film's atoms beyond the defect's first neighbours at charge +1, in a trap that the film has anyway or that the defect made."]}, {"charges": "0/−1", "above_valence_edge_in_hse06_ev": 0.85, "below_conduction_edge_in_hse06_ev": 4.51, "above_valence_edge_in_r2scan_ev": 0.24, "notes_on_hse06": ["Here the spin changes on the atoms beside the Cl, and hardly on the Cl itself."]}, {"charges": "+1/−1", "above_valence_edge_in_hse06_ev": 1.54, "below_conduction_edge_in_hse06_ev": 3.83, "above_valence_edge_in_r2scan_ev": 0.84, "notes_on_hse06": ["Here a carrier lies mainly on the film's atoms beyond the defect's first neighbours at charge +1, in a trap that the film has anyway or that the defect made."]}], "vertical_levels": [{"from_charge": "0", "to_charge": "−1", "above_valence_edge_in_hse06_ev": 2.28, "below_conduction_edge_in_hse06_ev": 3.09}], "states_in_hse06": [{"charge": "+1", "unpaired_electrons": 0, "carriers": "some trapped elsewhere in the film", "lowest_of_the_charges_tried_at_fermi_levels": "below 1.54 eV", "formation_energy_in_hse06_ev": -0.82, "formation_energy_in_r2scan_ev": -0.46, "correction_included_in_hse06_ev": 0.26, "bonds_of_the_added_Cl": "Hf at 2.65, La at 2.74, La at 2.89, Hf at 3.15, La at 3.32 Å", "new_bonds_between_anions": ["O94–O101 at 1.44 Å"], "trapped_pairs": [{"what": "two holes, in a new bond", "mainly_on": [{"atom": "O94", "from_the_added_atom_angstrom": 8.6, "bonds": "O at 1.44, Hf at 2.21, Hf at 2.33, La at 2.61 Å"}, {"atom": "O101", "from_the_added_atom_angstrom": 7.2, "bonds": "O at 1.44, Hf at 2.18, La at 2.75 Å"}]}], "other_minima": [{"uncorrected_energy_over_this_in_hse06_ev": 1.07, "unpaired_electrons": 2}, {"uncorrected_energy_over_this_in_hse06_ev": 1.15, "unpaired_electrons": 0, "carriers": "on or beside the defect"}], "unpaired_electrons_tried_in_either_method": [0, 2], "starts": {"HSE06": 3, "r²SCAN": 17}, "largest_force_ev_per_angstrom": 0.047, "relaxed_positions_of_atoms_that_moved_over_0.15_angstrom": {"Hf2": [3.76, 0.84, 1.71], "Hf5": [8.68, 1.17, 6.0], "Hf13": [4.86, 2.67, 10.95], "Hf15": [2.38, 0.8, 8.52], "Hf16": [6.8, 0.12, 1.26], "La22": [3.64, 3.75, 7.22], "La24": [10.94, 2.04, 3.34], "La27": [2.24, 1.07, 5.16], "La28": [2.42, 4.26, 2.95], "La33": [0.84, 2.69, 11.54], "La37": [8.37, 2.85, 11.28], "La38": [5.82, 2.05, 4.35], "La40": [5.73, 6.07, 4.59], "O44": [3.65, 10.62, 5.2], "O45": [0.49, 4.9, 10.56], "O46": [0.76, 4.16, 1.34], "O47": [6.11, 4.13, 3.39], "O52": [5.61, 8.12, 3.1], "O57": [4.46, 1.83, 6.27], "O59": [7.82, 5.92, 5.68], "O60": [5.37, 0.14, 2.75], "O61": [3.81, 10.76, 8.85], "O63": [5.54, 5.26, 7.23], "O64": [4.99, 0.51, 11.92], "O66": [6.9, -0.06, 5.99], "O68": [9.94, 3.87, 2.8], "O70": [0.97, 0.97, 9.81], "O71": [8.88, 8.32, 0.59], "O74": [4.06, 8.29, 0.57], "O75": [3.56, 2.08, 3.27], "O76": [5.3, 4.66, 11.39], "O78": [6.55, 2.46, 9.85], "O80": [8.24, 0.54, 11.71], "O81": [1.75, 2.28, 7.29], "O82": [4.03, 1.83, 9.23], "O85": [0.89, 2.86, 4.32], "O86": [2.3, 6.6, 11.42], "O88": [4.3, 5.48, 1.78], "O89": [7.59, 10.11, 2.7], "O91": [3.2, 2.23, 0.37], "O94": [8.68, 0.81, 3.7], "O99": [6.39, 6.67, 0.67], "O100": [2.57, 10.83, 2.2], "O101": [7.88, 1.4, 2.65], "O103": [10.68, 5.99, 4.53], "O108": [6.71, 9.9, 12.26], "O110": [3.68, 4.92, 5.12], "Cl111": [3.15, 4.37, 9.84]}}, {"charge": "0", "unpaired_electrons": 1, "carriers": "on or beside the defect", "formation_energy_in_hse06_ev": 1.4, "formation_energy_in_r2scan_ev": 1.0, "bonds_of_the_added_Cl": "Hf at 2.79, La at 2.81, Hf at 2.83, La at 2.89 Å", "atoms_with_most_spin": [{"atom": "O86", "spin": 0.78, "from_the_added_atom_angstrom": 2.6, "bonds": "Hf at 2.12, Hf at 2.21, La at 2.59 Å"}], "other_minima": [{"uncorrected_energy_over_this_in_hse06_ev": 0.06, "unpaired_electrons": 1}, {"uncorrected_energy_over_this_in_hse06_ev": 1.74, "unpaired_electrons": 1, "carriers": "some trapped elsewhere in the film"}], "unpaired_electrons_tried_in_either_method": [1], "starts": {"HSE06": 3, "r²SCAN": 14}, "largest_force_ev_per_angstrom": 0.03, "relaxed_positions_of_atoms_that_moved_over_0.15_angstrom": {"Hf2": [3.97, 0.87, 1.69], "Hf6": [4.4, 6.47, 11.77], "Hf13": [4.83, 2.57, 10.96], "La22": [3.52, 3.79, 7.31], "La35": [1.35, 6.64, 8.98], "La38": [5.62, 2.12, 4.56], "La40": [5.75, 6.06, 4.55], "O42": [7.24, 2.66, 6.18], "O44": [3.7, 10.66, 5.14], "O45": [0.51, 4.94, 10.52], "O57": [4.28, 1.82, 6.4], "O59": [7.81, 5.94, 5.67], "O61": [3.86, 10.84, 8.78], "O63": [5.51, 5.22, 7.23], "O64": [4.7, 0.55, 11.68], "O66": [6.82, -0.07, 6.04], "O74": [3.92, 8.15, 0.46], "O75": [3.56, 2.05, 3.31], "O76": [5.44, 4.55, 11.39], "O78": [6.49, 2.38, 9.84], "O81": [1.59, 2.29, 7.27], "O82": [3.86, 2.04, 9.22], "O83": [7.35, 6.83, 8.42], "O86": [2.31, 6.6, 11.39], "O88": [4.3, 5.34, 1.75], "O91": [3.23, 2.38, 0.52], "O100": [2.69, 10.89, 2.22], "O105": [6.13, 2.27, 1.03], "O106": [5.66, 8.69, 7.0], "O110": [3.71, 4.84, 5.13], "Cl111": [3.24, 4.68, 9.96]}}, {"charge": "−1", "unpaired_electrons": 0, "lowest_of_the_charges_tried_at_fermi_levels": "above 1.54 eV", "formation_energy_in_hse06_ev": 2.25, "formation_energy_in_r2scan_ev": 1.23, "correction_included_in_hse06_ev": -0.06, "bonds_of_the_added_Cl": "Hf at 2.65, La at 2.72, La at 2.91, Hf at 3.13, La at 3.25 Å", "unpaired_electrons_tried_in_either_method": [0], "starts": {"HSE06": 1, "r²SCAN": 10}, "largest_force_ev_per_angstrom": 0.029, "relaxed_positions_of_atoms_that_moved_over_0.15_angstrom": {"Hf2": [3.97, 0.9, 1.66], "Hf13": [4.83, 2.61, 10.92], "Hf15": [2.39, 0.72, 8.44], "La22": [3.54, 3.7, 7.26], "La27": [2.15, 1.06, 5.06], "La29": [5.88, 10.03, 4.62], "La32": [3.24, 9.39, 6.87], "La38": [5.66, 2.19, 4.5], "La40": [5.74, 6.1, 4.55], "O42": [7.23, 2.62, 6.19], "O44": [3.68, 10.51, 4.97], "O45": [0.49, 4.9, 10.5], "O47": [6.2, 4.13, 3.4], "O55": [0.25, 1.19, 1.44], "O57": [4.31, 1.73, 6.31], "O59": [7.81, 5.94, 5.69], "O61": [3.84, 10.71, 8.77], "O63": [5.5, 5.18, 7.28], "O64": [4.72, 0.56, 11.68], "O66": [6.88, -0.16, 6.12], "O74": [4.03, 8.27, 0.6], "O75": [3.58, 2.06, 3.3], "O76": [5.31, 4.62, 11.4], "O78": [6.5, 2.47, 9.82], "O81": [1.62, 2.21, 7.26], "O82": [3.96, 1.86, 9.17], "O83": [7.31, 6.84, 8.46], "O86": [2.29, 6.6, 11.39], "O88": [4.28, 5.39, 1.8], "O91": [3.23, 2.38, 0.51], "O94": [8.39, 0.69, 3.75], "O96": [1.61, 11.09, 7.12], "O100": [2.65, 10.96, 2.19], "O106": [5.66, 8.61, 6.98], "O110": [3.72, 4.8, 5.13], "Cl111": [3.15, 4.38, 9.87]}}]}